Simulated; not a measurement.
{"formula": "Os3H2C8O8S2", "space_group": "C2/c", "property": "Mössbauer parameters", "of": {"nucleus": "189Os"}, "method": {"name": "r²SCAN+rVV10", "program": "dft", "known_error": "These runs use's own PAW data, which differ from the ground state's."}, "notes": ["The parameters are for atoms at rest. Velocities are for the γ ray of 36.2 keV. The coupling is eQVzz, for the ground level's tabulated quadrupole moment Q of +860 mb (Stone, IAEA, INDC(NDS)-0833, 2021). A site's number counts its element's sites in the structure's order.", "The isomer shift is against a source of ¹⁸⁹Ir, from the density at the nucleus by a straight line that is fitted to the measured shifts of 5 sites. So few sites, none of them in an alloy, make the known error itself unsure, and three of them are complex ions, which we calculated in salts of our own choice. We haven't compared this nucleus's calculated couplings with measured ones.", "Spin–orbit coupling is left out, which can move the gradients at and beside Os. In our tests it moved some heavy elements' by next to nothing, and Bi's in Bi₂Se₃ by over half.", "The remaining notes are on the crystal's structure and ground state.", "In a crystal of molecules, the gap in r²SCAN+rVV10 was typically 35 to 45% narrower than by G₀W₀ in our tests.", "With spin–orbit coupling a gap in r²SCAN+rVV10 is usually too narrow, so it needn't be nearer the real one than the gap without."], "caution": "The crystal's structure or ground state is in some doubt; see the notes after the results.", "values": {"sites": {"Os1": {"isomer_shift_mm_per_s": 0.03, "quadrupole_coupling_mm_per_s": 1.46, "Vzz_1e21_V_per_m2": 2.05, "asymmetry": 0.45, "Vzz_axis": "towards a neighbouring H"}, "Os2": {"isomer_shift_mm_per_s": -0.16, "quadrupole_coupling_mm_per_s": 6.32, "Vzz_1e21_V_per_m2": 8.88, "asymmetry": 0.8, "Vzz_axis": "along its bonds to C and H"}}, "mean_isomer_shift_mm_per_s": -0.1}, "structure": {"cell": {"a": 11.9, "b": 11.993, "c": 10.962, "beta": 116.51}, "sites": [["Os", "4e", 0, 0.1558, 0.25], ["Os", "8f", 0.125, 0.3316, 0.1915], ["H", "8f", 0.1163, 0.1665, 0.1936], ["C", "8f", 0.0927, 0.0489, 0.3813], ["C", "8f", 0.1263, 0.3157, 0.0184], ["C", "8f", 0.1293, 0.4878, 0.186], ["C", "8f", 0.1953, 0.1719, 0.7142], ["O", "8f", 0.0885, 0.165, 0.6582], ["O", "8f", 0.1286, 0.3076, 0.9158], ["O", "8f", 0.1297, 0.4169, 0.6835], ["O", "8f", 0.1519, 0.0164, 0.962], ["S", "8f", 0.1019, 0.3138, 0.3997]], "relaxed_in": "r²SCAN+rVV10", "starting_structure": "a measured one from the Crystallography Open Database"}, "ground_state": {"method": "r²SCAN+rVV10", "program": "dft", "energy_above_hull_meV_per_atom": 188, "magnetic_order": "none"}, "notes_on_the_results": {"notes": ["By Löwdin's projections in the DFT code, Os1's d orbitals hold 6.91 electrons, and dxy + dx²−y² − (dxz + dyz)/2 − dz² is −0.20, with z along the axis of Vzz; Os2's d orbitals hold 6.75 electrons, and dxy + dx²−y² − (dxz + dyz)/2 − dz² is +0.01, with z along the axis of Vzz. These counts move charge from anions to cations, so they compare only between sites with like neighbours, and to about 0.03 electron. A positive imbalance makes Vzz more positive, but uneven p orbitals, which aren't counted, often outweigh it.", "The remaining notes are on the crystal's structure and ground state.", "Its volume ends 7% smaller than in the measured structure from which it began. The calculation leaves out thermal and zero-point expansion.", "The ground state's band edges weren't searched for again with spin–orbit coupling, so its gap with that may be too wide."]}, "run_times": {"this_property": ["r²SCAN+rVV10 single point with electric field gradients (46 atoms, 64 k-points): 64 s on 4 vCPUs (Intel Xeon).", "r²SCAN+rVV10 single point (46 atoms, 64 k-points): 89 s on 16 vCPUs (Intel Xeon).", "Together these used 28 vCPU-minutes."]}}